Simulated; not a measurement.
{"defect": "a dangling bond on N, backed by two Ga and one Al", "passivant": "Se in place of the N", "place": "1.1 Å into the Al₀.₂₅Ga₀.₇₅N from interface 2, the N face, (000-1), of Al₀.₂₅Ga₀.₇₅N under SiO₂", "stack": "SiO₂ on the polar faces of Al₀.₂₅Ga₀.₇₅N", "series": ["one dangling bond's passivants (at H175, a dangling bond on N, backed by two Ga and one Al) in a stack of SiO₂ on the polar faces of Al₀.₂₅Ga₀.₇₅N, by the passivant", "Se in place of the N on the dangling bonds in a stack of SiO₂ on the polar faces of Al₀.₂₅Ga₀.₇₅N"], "model": "The clean cell has 266 atoms and is 11.5 × 11.5 Å in the plane. It repeats 12 Å of Al₀.₂₅Ga₀.₇₅N and 13 Å of amorphous SiO₂, with no vacuum. In the plane the Al₀.₂₅Ga₀.₇₅N has r²SCAN's lattice constant of GaN (a = 3.184 Å). About a quarter of each plane's cations are Al, at random, but its band edges are an ordered alloy's. The film is one small, fully bonded network of about 2.3 g/cm³, which stands in for the glass. Interface 1 has nine Ga–O and three Al–O bonds to the film. Interface 2 has seven N–Si and four N–Ga bonds to the film, with four Ga atoms in the film beside it. Both faces' bonding was chosen by counting electrons, to fill every bond and to offset the crystal's polarisation. The cell has one threefold Al atom and three threefold O atoms. The cell began with the bonds of a model of SiO₂ on the polar faces of GaN. That is one of 48 networks that were annealed by switching bonds under a model of springs, with six H atoms on chosen sorts of site. The learned potential PET-MAD relaxed the lowest, and r²SCAN chose among eight for a low energy, a clean gap, a small field in the channel and a usual density. The cell was aged until 47 anneals and pushes with PET-MAD proposed nothing that r²SCAN put 0.01 eV lower. r²SCAN then relaxed its atoms and its period. A real interface has many local structures, and this is only one.", "method": "Plane-wave PAW DFT in our DFT code, with waves that fade out about a cutoff of 510 eV and end at 561, the one k-point (¼, ¼, ¼) and 0.01 eV of Gaussian smearing. The meta-GGA r²SCAN and the screened hybrid HSE06 each relaxed all the atoms, at a fixed lattice. The learned potential PET-MAD, which knows no charge, relaxed 12 starts of the bare defect and 17 with the passivant, and proposed their forms. Rough neutral single points, and then the relaxed states' orbitals, suggested which charges could be stable with the Fermi level between about -0.9 and 5.3 eV on HSE06's scale below. No charge past ±4 was tried, nor past ±2 in a cell that differs from the clean one only by an O atom or an added H. r²SCAN relaxed the likeliest forms, and any that were built by rule, with the charge +3, +2, +1, 0 or −1 when bare and +4, +3, +2 or 0 with the passivant. HSE06 relaxed the lowest of them, and further starts. Each charge's lowest state was then solved again with a free spin and a search for lower electronic states. A charge counts only if it stays at the defect, and its periodic images are removed by this study's own solution of Komsa and Pasquarello's model for layered dielectrics. The single points are only of the charges that HSE06 holds. So small a cell can't show a shallow level. A layer's band edges are calculated apart, in the same functional on a k-mesh, and lined up by the potential at its inner atoms. They are the bulk material's, and lack a thin layer's confinement, though a monolayer's are those of the lone sheet. A crystal's have r²SCAN's shift from spin–orbit coupling, which nothing else has, and a glass's lie in the tails of its bands. No energy has vibrations or temperature.", "known_errors": "Against 10 measured activation energies of H₂'s reaction with dangling bonds and of the H's loss, with zero-point terms, HSE06 was 0.35 eV off on average (16% of their size). That missed our marks, but beat predicting no change between like cases. The others' mean misses were: HISS 0.36 eV (17%), r²SCAN 0.39 eV (18%). At the Si and Ge of a channel, its barriers counted from H₂ in the gas were on average 0.33 eV too low (21%), and its energies to free an H atom 0.48 eV too high (18%). Some of the measured barriers count from H₂ dissolved in the oxide, which could move that first error by 0.1 eV (6%) either way. Those are all in Si, SiGe, SiC or SiO₂, and no other material's, passivant's or step's energy was checked. r²SCAN's anharmonic X–H stretches were on average 2.6% from 12 measured ones, some of them on free surfaces. That failed our check, as it did no better between like cases than predicting no change. Against 10 measured levels of dangling bonds at Si and SiC under SiO₂, HSE06 was 0.58 eV off on average (28% of the gap). That failed our check, as it did no better between like cases than predicting no change. On Si its +1/0 levels were on average 0.31 eV too low (28%), and its 0/−1 levels 0.13 eV too high (12%). On SiC those of a C adatom over a second-layer C, which may not be the measured centre, were 2.01 eV too high (62%). On the hollow site, which was tried afterwards, its +1/0 level was 0.43 eV too low (13%), and its 0/−1 level 0.92 eV too high (28%). Against 46 measured levels of main-group defects in bulk crystals, placed in the middle of such stacks' channels, HSE06 gave a value for 43, and was 0.13 eV off on average (7% of the gap). That missed our marks, but beat predicting no change between like cases. Against 24 measured levels of transition metals placed likewise, HSE06 was 0.18 eV off on average (13% of the gap). That passed our check. Against 9 measured levels in insulators, which are less surely assigned, HSE06 gave a value for 7, and was 0.54 eV off on average (8% of the insulator's calculated gap), mostly too low. That missed our marks, but beat predicting no change between like cases. Against 36 measured valence offsets at insulators, HSE06 was 0.73 eV off on average (36% of their size), mostly too low. That missed our marks, but beat predicting no change between like cases. HSE06's isotropic hyperfine couplings were a median of 22% from 9 measured ones. That missed our marks, but beat predicting no change between like cases. This stack's HSE06 barrier for holes from Al₀.₂₅Ga₀.₇₅N into amorphous SiO₂, at its (0001) face, is 2.27 eV (70%) under one laboratory's measurement. A 4×4 k-mesh moved r²SCAN's formation energies of seven defects by up to 0.03 eV (about 1%) in a stack on Si that is 12 Å wide, and a Si vacancy's by 0.18 eV (about 5%) in one of 11 Å. The search for forms had one round unless the method says two, and it can miss a lower one, above all in a glass. After one round, a harder search put some charge over 0.1 eV lower in r²SCAN in 18 of 70 random defects, by 0.55 eV on average (19% of those formation energies) and up to 1.3. After two, a third round did so in 8 of 50 others, by 0.47 eV on average (23% of those formation energies) and up to 1.0. A state with fewer than two unpaired electrons had our DFT code's light search for lower electronic states, and its standard one lowered none of 180 such states. In 139 defects, VASP's r²SCAN levels on the same structures differed by 0.02 eV on average (0.8% of the first layer's HSE06 gap). In 73 cases drawn at random, a wider search from another seed found a passivated form over 0.1 eV lower in r²SCAN for 21, by up to 3.44 eV (74% of its binding energy). In 69 cases, VASP's r²SCAN binding energy on the same structures differed by 0.03 eV on average (0.5%).", "notes": ["With the passivant: In charge +2 it lies 0.3 Å into the amorphous SiO₂ from interface 2, the N face, (000-1), of Al₀.₂₅Ga₀.₇₅N under SiO₂.", "With the passivant: At a level outside the gap of Al₀.₂₅Ga₀.₇₅N, one of the two charges would in time give its carrier to those bands. It stays at the defect here, since this thin cell's gap is wider or its own atoms hold it."], "conventions": "Edges, levels and orbitals count from each functional's own valence edge of Al₀.₂₅Ga₀.₇₅N, where that layer comes nearest to the bare defect. A built-in field makes that edge vary with depth, which moves any energy that changes the charge. A binding energy is what it takes to remove the passivant, and a reaction energy is negative where passivation gives energy off. A solid element has its r²SCAN structure, a dense k-mesh, and no spin unless it's Cr, Mn, Fe, Co or Ni. An energy at an edge or at mid-gap has the Fermi level there in Al₀.₂₅Ga₀.₇₅N, and each defect in its lowest held charge. Atoms keep their numbers in the clean stack, added ones follow those, and z runs across the layers. Each near atom is at its periodic image nearest the defect, so a bond may cross the cell's edge. An IAO charge is an atom's charge in our DFT code's intrinsic atomic orbitals.", "band_edges_eV": {"HSE06": {"Al₀.₂₅Ga₀.₇₅N": {"valence": 0.0, "conduction": 3.72}, "amorphous SiO₂": {"valence": -0.88, "conduction": 6.59}}, "HISS": {"Al₀.₂₅Ga₀.₇₅N": {"valence": 0.0, "conduction": 4.6}, "amorphous SiO₂": {"valence": -1.09, "conduction": 7.45}}, "TASK": {"Al₀.₂₅Ga₀.₇₅N": {"valence": 0.0, "conduction": 3.68}, "amorphous SiO₂": {"valence": -0.72, "conduction": 7.78}}, "r²SCAN": {"Al₀.₂₅Ga₀.₇₅N": {"valence": 0.0, "conduction": 2.9}, "amorphous SiO₂": {"valence": -0.59, "conduction": 5.77}}, "G₀W₀ from HSE06, in the bulk crystal, on HSE06's scale, with no like correction to the defect's levels": {"known_error": "G₀W₀'s edges aren't shown to be better than the hybrids'. It has no vertex terms or vibrations, its gap of Si is 1.41 eV, or 26% over the 1.12 measured at room temperature, and a start from r²SCAN made seven crystals' gaps 6 to 15% narrower.", "Al₀.₂₅Ga₀.₇₅N": {"valence": -0.83, "conduction": 3.65}}}, "reaction_energy_at_mid-gap_eV": {"exchanging atoms with trigonal Se and N₂ molecules": {"HSE06": -0.74, "HISS": -0.74, "r²SCAN": -0.41}}, "effect on the gap of Al₀.₂₅Ga₀.₇₅N": {"bare, it has a deep level in the gap; with the passivant, it has a deep level in the gap": ["HSE06", "HISS"], "bare, it has a deep level in the gap; with the passivant, it is neutral across the gap": ["TASK", "r²SCAN"]}, "lowest_held_charges_as_the_Fermi_level_rises_through_that_gap": {"bare": {"HSE06": ["0", "−1"], "HISS": ["0", "−1"], "TASK": ["0", "−1"], "r²SCAN": ["0", "−1"]}, "passivated": {"HSE06": ["+1", "0"], "HISS": ["+2", "+1", "0"], "TASK": ["0"], "r²SCAN": ["0"]}}, "charge_transition_levels_eV": {"bare": {"0/−1": {"HSE06": 1.75, "HISS": 2.21, "TASK": 1.23, "r²SCAN": 1.24}}, "passivated": {"+2/+1": {"HSE06": -0.04, "HISS": 0.21, "TASK": -0.74}, "+1/0": {"HSE06": 0.22, "HISS": 0.41, "TASK": -0.27}}}, "agreement_of_the_functionals": {"all_give_the_reaction_with_the_elements_one_sign": true}, "bare_at_mid-gap_in_HSE06": [{"charge": "−1", "net_spin_moment_mu_B": 0, "atoms": [{"atom": "N2", "bonds_angstrom": {"Al16": 1.792, "Ga18": 1.838, "Ga28": 1.846}, "bond_angles_degrees": [113.8, 115.6, 116.7], "iao_charge": -0.99, "iao_charge_in_the_clean_stack": -0.88}], "largest_move_of_a_host_atom_angstrom": {"within 5 Å": 0.15, "beyond": 0.05}, "localised_orbitals": [{"eV": 1.32, "spin": "both", "filling": 1.0, "share_on_the_near_atoms": 0.92, "largest_shares": {"N2": 0.64}}], "included_correction_for_periodic_images_eV": 0.13}], "passivated_in_HSE06": [{"charge": "+2", "net_spin_moment_mu_B": 0, "atoms": [{"atom": "Se267", "bonds_angstrom": {"O167": 1.892, "Al16": 2.629, "Ga18": 2.656, "Ga28": 2.742}, "bond_angles_degrees": [70.5, 81.5, 82.6, 85.6, 129.0, 129.5], "iao_charge": 0.43}], "new_bonds_angstrom": {"Al16–Se267": 2.63, "Ga18–Se267": 2.66, "Ga28–Se267": 2.74, "O167–Se267": 1.89}, "largest_move_of_a_host_atom_angstrom": {"within 5 Å": 0.34, "beyond": 0.12}, "localised_orbitals": [{"eV": 1.29, "spin": "both", "filling": 0.0, "share_on_the_near_atoms": 0.88, "largest_shares": {"Se267": 0.35, "O167": 0.19, "Ga18": 0.09, "Ga28": 0.07}}], "included_correction_for_periodic_images_eV": 0.49}, {"charge": "+1", "net_spin_moment_mu_B": 1, "atoms": [{"atom": "Se267", "bonds_angstrom": {"Al16": 2.388, "Ga18": 2.412, "Ga28": 2.446}, "bond_angles_degrees": [93.4, 94.3, 95.6], "iao_charge": 0.16}, {"atom": "O167", "bonds_angstrom": {"Si205": 1.632, "Ga165": 1.861}, "bond_angles_degrees": [123.5], "iao_charge": -0.74, "iao_charge_in_the_clean_stack": -0.87}], "new_bonds_angstrom": {"Al16–Se267": 2.39, "Ga18–Se267": 2.41, "Ga28–Se267": 2.45}, "largest_move_of_a_host_atom_angstrom": {"within 5 Å": 0.22, "beyond": 0.12}, "hirshfeld_spins": {"Se267": 0.4, "O167": 0.29}, "hyperfine_couplings_MHz": [{"atom": "Se267", "isotope": "Se-77", "isotropic": 684.9, "principal_values": [455.1, 466.5, 1133.1]}, {"atom": "O167", "isotope": "O-17", "isotropic": -94.7, "principal_values": [-197.6, -43.7, -42.9]}, {"atom": "Ga28", "isotope": "Ga-69", "isotropic": -59.9, "principal_values": [-77.8, -77.1, -24.9]}, {"atom": "Ga18", "isotope": "Ga-69", "isotropic": -18.2, "principal_values": [-35.2, -34.7, 15.4]}], "localised_orbitals": [{"eV": 0.74, "spin": "down", "filling": 0.0, "share_on_the_near_atoms": 0.86, "largest_shares": {"Se267": 0.37, "O167": 0.26, "Ga28": 0.06, "Ga18": 0.06}}], "included_correction_for_periodic_images_eV": 0.11}, {"charge": "0", "net_spin_moment_mu_B": 0, "atoms": [{"atom": "Se267", "bonds_angstrom": {"Ga18": 2.321, "Al16": 2.339, "Ga28": 2.343}, "bond_angles_degrees": [94.2, 95.1, 95.4], "iao_charge": -0.04}], "new_bonds_angstrom": {"Al16–Se267": 2.34, "Ga18–Se267": 2.32, "Ga28–Se267": 2.34}, "largest_move_of_a_host_atom_angstrom": {"within 5 Å": 0.31, "beyond": 0.08}, "included_correction_for_periodic_images_eV": 0.0, "near_atoms_angstrom": {"Se267": [0.0, 0.0, 0.0], "Ga18": [1.86, 0.61, 1.24], "Al16": [-0.51, -1.89, 1.29], "Ga28": [-1.49, 1.4, 1.15], "O167": [-0.42, -2.13, -1.83], "O162": [0.83, 2.06, -1.88], "O163": [-2.0, 1.58, -1.87], "Si205": [0.77, -2.88, -1.13], "N1": [0.81, -3.04, 0.64], "N9": [-2.2, -2.3, 0.71], "Ga161": [-0.77, 2.82, -1.46], "N3": [-0.93, 3.1, 0.5], "H176": [3.22, -0.69, -0.25], "N5": [2.26, 2.36, 0.5], "N4": [3.13, -0.73, 0.77], "O213": [2.16, -2.11, -1.38], "N10": [-3.19, 0.78, 0.48]}}], "charges_tried_and_not_held_with_the_passivant": {"r²SCAN": {"+4": "a hole lay in the stack's own filled states, wholly or in part", "+3": "the charge or a change of bonds went elsewhere in the stack", "+2": "a hole lay in the stack's own filled states, wholly or in part"}}, "run_times": ["r²SCAN relaxation in our DFT code, 10 runs (265 to 266 atoms): 43 to 1,714 s each on 16 vCPUs (AMD EPYC, Intel Xeon).", "search of the defect's forms with the learned potential PET-MAD, 2 runs (265 atoms): 137 to 174 s each on 16 vCPUs (Intel Xeon).", "r²SCAN single point with a search for lower states in our DFT code, 6 runs (265 to 266 atoms): 145 to 761 s each on 16 vCPUs (AMD EPYC, Intel Xeon).", "r²SCAN rough single points on the proposed forms in our DFT code, 3 runs (265 atoms): 96 to 122 s each on 16 vCPUs (AMD EPYC, Intel Xeon).", "HSE06 relaxation in our DFT code, 4 runs (265 to 266 atoms): 22 to 62 s each on one H100.", "HSE06 single point with a search for lower states in our DFT code, 4 runs (265 to 266 atoms): 35 to 72 s each on one H200.", "HSE06 relaxation in our DFT code (265 atoms): 402 s on 32 vCPUs (AMD EPYC).", "HSE06 relaxation in our DFT code, 2 runs (265 atoms): 492 to 1,667 s each on 16 vCPUs (Intel Xeon).", "HISS single point with a search for lower states in our DFT code, 2 runs (265 atoms): 49 to 55 s each on one H200.", "HISS single point with a search for lower states in our DFT code, 4 runs (265 to 266 atoms): 58 to 73 s each on one H100.", "TASK single point with a search for lower states in our DFT code, 3 runs (265 to 266 atoms): 122 to 236 s each on 16 vCPUs (AMD EPYC).", "r²SCAN relaxation in our DFT code, 8 runs (265 atoms): 13 to 60 s each on one H100.", "r²SCAN single point with a search for lower states in our DFT code (265 atoms): 14 s on one H100.", "HSE06 single point with a search for lower states in our DFT code, 3 runs (265 atoms): 49 to 58 s each on one H100.", "TASK single point with a search for lower states in our DFT code, 3 runs (265 atoms): 13 to 17 s each on one H100."]}